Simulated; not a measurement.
{"formula": "InAlN2", "space_group": "I-42d", "property": "point defect", "of": {"defect": "N vacancy"}, "method": {"name": "HSE06 supercell at one k-point, with the atoms held where r²SCAN left them after a search in PBEsol, and corrected for its size", "program": "VASP 6.6.1, with our DFT code for the band gap and the permittivities, and pydefect 0.10.1 for the correction", "known_error": "Seven anion vacancies' levels were 0.5 eV from measured ones on average."}, "notes": ["Charges from +3 to +1 were calculated, in a supercell of 80 atoms whose images lie 10.3 Å apart. There, at one mean-value k-point, away from Γ, VASP relaxed seven defect structures with PBEsol, and then, with r²SCAN, the best at each charge that the defect held. A relaxation stops, often at its first step in the second functional, once it is predicted to gain under 4 meV more in the first or 8 meV in the second, and that gain is counted. One that runs out of steps may have up to 50 meV left. The size correction (after Kumagai and Oba) uses a static permittivity of 10.1 to 10.4 by axis.", "The remaining notes are on the crystal's structure and ground state.", "The gap in r²SCAN is typically 20 to 30% too narrow, by our tests."], "caution": "Some of these results are doubtful; see the notes after them.", "values": {"host_band_gap_eV": 2.54, "stable_charges": [3, 2, 1, 0], "further_charges_may_be_stable": true, "transition_levels": [{"charges": "+3/+2", "above_valence_band_eV": 0.41, "below_conduction_band_eV": 2.12}, {"charges": "+2/+1", "above_valence_band_eV": 0.51, "below_conduction_band_eV": 2.03}, {"charges": "+1/0", "above_valence_band_eV": 2.51, "below_conduction_band_eV": 0.03, "kind": "shallow donor"}]}, "structure": {"cell": {"a": 4.707, "c": 9.184}, "sites": [["In", "4a", 0, 0, 0], ["Al", "4b", 0, 0, 0.5], ["N", "8d", 0.2985, 0.25, 0.125]], "relaxed_in": "r²SCAN", "starting_structure": "a calculated one from the Alexandria database"}, "ground_state": {"method": "r²SCAN", "program": "our DFT code", "energy_above_hull_meV_per_atom": 35, "magnetic_order": "none"}, "notes_on_the_results": {"notes": ["VASP then ran HSE06 on three of the defect's structures and on the perfect cell, with the atoms held. Those are the states that were stable in r²SCAN or might become so, and the hybrid hasn't tested any other charge. The valence-band top is the perfect cell's highest level, moved by r²SCAN's step from its k-point to the true top, and the gap of 2.5 eV is HSE06's by our DFT code.", "As the Fermi level rises through the gap, the defect's charge goes from +3 to +2, then +1, then 0. (+3/+2) lies 0.41 eV above the valence-band top and 2.12 eV below the conduction-band bottom. (+2/+1) lies 0.51 eV above the valence-band top and 2.03 eV below the conduction-band bottom. (+1/0) is shallow: no supercell had that charge, and a hydrogen-like model with a calculated band mass of 0.21 free-electron masses binds it by roughly 0.028 eV. No negative state was found to be stable in the gap.", "Counting from the valence-band top, the study from r²SCAN's energies, in the same gap, has (+3/+2) at 0.41 eV; (+2/+1) at 0.59 eV; (+1/0) shallow, about 0.028 eV from the conduction-band bottom by a hydrogen-like model.", "At a charge of +3, its 2 nearest Al (at first 1.90 Å away) move about 0.45 Å outwards, and its 2 nearest In (at first 2.16 Å away) move about 0.35 Å outwards. At a charge of +2, with one unpaired electron and 50% of the atoms' spin on two In and two N, its 2 nearest Al (at first 1.90 Å away) move about 0.35 Å outwards, and its 2 nearest In (at first 2.16 Å away) move about 0.05 Å outwards. At a charge of +1, its 2 nearest Al (at first 1.90 Å away) move about 0.25 Å outwards, and its 2 nearest In (at first 2.16 Å away) move about 0.1 Å inwards.", "No run was made at a charge of 0, so a deeper state there isn't ruled out. No run was made at a negative charge, since the search stops where PBEsol shows no level of the defect's own for more electrons, so such a state isn't ruled out. No search was made for a distortion that traps its electron on the host's atoms, and one so light is taken to stay free.", "A shallow level's depth isn't the hybrid's own, since the model takes its mass and permittivity from the study in r²SCAN. The charge +2 is stable by only 0.05 eV, which is within this method's error, so it may not be stable at all. HSE06 often makes so wide a gap too narrow, by a few tenths of an eV or, in the widest, by over 2 eV, so levels may lie further from one edge or both than is given, and one just inside the true gap may be missed.", "The remaining notes are on the crystal's structure and ground state.", "Another structure of this formula, one from the Materials Project in space group Pna2_1, lies 22 meV per atom below the crystal."]}, "run_times": {"this_property": ["Our DFT code, r²SCAN single point (8 atoms, 5×5×5 k-mesh): 5 s on 4 vCPUs (AMD EPYC).", "Our DFT code, HSE06 single point (8 atoms, 5×5×5 k-mesh): 16 s on 16 vCPUs (AMD EPYC).", "Our DFT code, r²SCAN single point with band energies (8 atoms, 6×6×6 k-mesh, bands at 4 k-points): 7 s on 4 vCPUs (AMD EPYC).", "Our DFT code, r²SCAN DFPT Γ-point phonons, permittivity and Born charges with their ground state (8 atoms, 128 k-points, further k-points of its own for the field's response): 21 s on 16 vCPUs (AMD EPYC).", "pydefect, finite-size charge corrections, 13 runs: 2 s each on 4 vCPUs, summing to 26 s.", "Its runs, timed or not, include those on the perfect crystal, and the semilocal search for the defect's structures."]}}